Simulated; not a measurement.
{"formula": "NbMo", "space_group": "Cmmm", "property": "plasma frequency and Fermi velocity", "method": {"name": "r²SCAN", "program": "The DFT code and BoltzTraP2 26.3.1", "known_error": "In our tests on 28 metals, its plasma frequencies missed the measured ones by 13% in the median and were mostly too high, most of all in the magnets Fe and FeSn, at 1.7 and 2.6 times the measured."}, "notes": ["BoltzTraP2 interpolated the bands from 903 irreducible k-points. The sums over the Fermi surface are at 300 K, without spin–orbit coupling. The plasma frequency is Drude's, unscreened. All electrons are taken to have one mean free path λ, which isn't calculated. Correlations that make electrons heavier are left out."], "values": {"plasma_frequency_eV": 8.17, "rms_fermi_velocity_1e5_m_per_s": 8.5, "resistivity_times_mean_free_path_1e-16_ohm_m2": 6.63, "lowest_plasma_frequency_eV": 7.96, "highest_plasma_frequency_eV": 8.38, "resistivity_times_mean_free_path_along_best_axis_1e-16_ohm_m2": 6.18, "resistivity_times_mean_free_path_along_worst_axis_1e-16_ohm_m2": 7.07}, "structure": {"cell": {"a": 3.22, "b": 4.593, "c": 4.505}, "sites": [["Nb", "2a", 0, 0, 0], ["Mo", "2c", 0.5, 0, 0.5]], "relaxed_in": "r²SCAN", "starting_structure": "a calculated one from the Materials Project"}, "ground_state": {"method": "r²SCAN", "program": "dft", "energy_above_hull_meV_per_atom": 49, "magnetic_order": "none"}, "notes_on_the_results": {"notes": ["The plasma frequency is 8.38 eV along b, 8.16 along a and 7.96 along c, with a root mean square of 8.17. On their own k-mesh, these sums have 0.59 states per eV and atom at the Fermi level.", "The resistivity times λ is 6.18 × 10⁻¹⁶ Ω m² along b, 6.68 along a and 7.07 along c, with a harmonic mean of 6.63.", "The remaining notes are on the crystal's structure and ground state.", "The crystal lies 49 meV per atom above another structure of this formula, one from OQMD in space group Pm-3m."]}, "run_times": {"this_property": ["r²SCAN single point with band energies, 3 runs (2 atoms, 1,372 k-points): from 9 s (bands at 339 k-points) to 12 s (bands at 903 k-points) on 4 vCPUs (AMD EPYC), summing to 31 s.", "BoltzTraP2, band interpolation and Boltzmann transport, 2 runs (2 atoms): 14 s (4 bands, 339 irreducible k-points) and 20 s (5 bands, 903 irreducible k-points) on 4 vCPUs (AMD EPYC).", "Together these used 4.3 vCPU-minutes."]}}